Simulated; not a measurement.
{"material": "amorphous SiO₂/largely crystalline HfO₂ with an oxide layer of 75% Ac and 25% Ce", "family": "dipole layers between amorphous silica and largely crystalline hafnia", "design": {"dopant": "Ac", "codopant": "Ce", "share": 25}, "added_cations_1e14_per_cm2": {"Ac": 5.44, "Ce": 1.81}, "method": "Learned potentials made this structure. NEP89 quenched the two films, and PET-MAD relaxed them, and then, with every mass set to 25 u, melted the middle of the stack at 5000 K, held it at 3200 K for 4.5 ps, cooled it to 1400 K in 9 ps and then to 100 K, and relaxed it. r²SCAN at 500 eV (PAW, Γ point, dipole correction) then relaxed it for up to 12 steps, towards 0.12 eV/Å. Atoms tagged 0 stayed where the potentials put them, and those tagged 2 moved as one body. The undoped stacks' and crystalline oxides' values were calculated beforehand in the DFT code, with the same PAW files. A threshold shift is the vacuum step of a blank, which is the same stack with a layer of HfO₂, less this stack's.", "check_against_measurements": "This method missed its check: for six elements, differences between mean shifts were 0.32 V off, where 0.25 was allowed and predicting no change gives 0.44. That supports a large change's direction, and not its size. The other quantities are unchecked. No measured shift was compared for Ac. No measured shift was compared for Ce.", "limits": "There is no silicon channel, gate metal or fixed charge, and the layer was put at the interface by hand. The potentials have no explicit long-range electrostatics. PET-MAD's energies favour large dipoles more than r²SCAN's do, so it probably exaggerates differences between layers. The slab's free faces can set its gap. The melt's height is fixed by an assumed volume for each oxide, which the added thickness mostly repeats.", "note": "This is one small glass. Its step scatters from glass to glass by 0.6 to 1.2 V, depending on the layer, so only the mean of many is a prediction. A state's shares are as the DFT code divides it among the atoms, and another division would give other shares.", "zero_of_the_shifts": "The blank only adds HfO₂ to HfO₂, which should shift nothing, yet its vacuum step lies 0.26 ± 0.05 V from that of the stack with no layer, for an unknown cause. So the zero of these shifts is unsure by about that much, and those from the blank were mostly more negative than the measured ones.", "threshold_shift_of_all_cells_V": {"mean": -0.518, "standard_error": 0.067, "cells": 126, "mean_from_the_stack_with_no_layer": -0.249}, "r2SCAN": {"vacuum_step_hafnia_less_silica_eV": -2.053, "slab_gap_eV": 0.773, "highest_filled_state_shares": {"O": 0.92, "Si": 0.0, "Hf": 0.01, "Ac": 0.07, "Ce": 0.0}, "lowest_empty_state_shares": {"O": 0.04, "Si": 0.0, "Hf": 0.0, "Ac": 0.0, "Ce": 0.96}, "threshold_shift_V": 1.279, "largest_force_left_eV_per_angstrom": 0.474, "dopants": {"Ac": {"effective_coordination_number": 5.29, "oxygen_bond_angstrom": 2.509, "share_of_its_oxygens_on_Si": 0.41, "share_of_its_oxygens_on_Hf": 0.59}, "Ce": {"effective_coordination_number": 4.31, "oxygen_bond_angstrom": 2.152, "share_of_its_oxygens_on_Si": 1.0, "share_of_its_oxygens_on_Hf": 0.0}}, "Si_O_Si_bridges": 39, "oxygens_on_one_Si": 18, "O_O_bonds": 0}, "structure_from_the_learned_potentials": {"cell_angstrom": [10.5, 10.5, 30.0], "elements": "O O O O O O Si O O O O Si O Si O O O O O O Si Si O O O Si O O Si Si O O Si O O O Si Si O O O Si O Si O Si O O O O O Si Si Si O O Si Si O Si O Si O Si O O O Si O O O Si O O O Hf O O O Hf Hf Hf O O O Hf Hf O O O O O O O O O O O Hf O O Hf O Hf O Hf O O Hf Hf O O Hf O O Hf Hf Hf O O O O O Hf Hf Hf O O O O O O Hf O O O Hf Hf O O Hf Hf O O O O O Ac Ce O O O O Ac Ac O O O Ac O O Ac Ce O Ac", "tags": "100011010110110101000100011010111101001101001011100110001101101100100010121122221211212212122221111112212112212121122112222121111212211211122212111111111111111111111", "positions_angstrom": [[10.188, 4.736, 12.77], [0.661, 9.747, 8.29], [6.392, 0.08, 6.026], [7.056, 6.276, 7.915], [9.166, 10.334, 10.721], [6.607, 4.551, 10.024], [3.548, 4.322, 8.537], [2.943, 9.066, 12.361], [1.014, 5.761, 5.667], [2.293, 8.186, 9.57], [6.116, 2.662, 15.957], [2.032, 4.522, 5.966], [4.849, 3.457, 11.962], [6.374, 9.306, 10.018], [0.21, 8.219, 6.172], [8.551, 2.079, 9.573], [8.786, 9.761, 7.015], [3.651, 5.433, 9.683], [6.623, 9.384, 8.44], [3.448, 2.837, 9.184], [7.683, 5.137, 8.846], [5.972, 1.514, 17.077], [4.848, 4.446, 7.568], [6.923, 8.059, 6.09], [3.56, 4.6, 5.314], [10.24, 6.454, 9.656], [3.358, 1.368, 11.716], [0.083, 6.417, 8.079], [1.807, 9.703, 9.409], [8.781, 2.547, 8.04], [7.492, 8.367, 10.743], [2.152, 3.863, 11.972], [9.012, 8.768, 11.145], [3.217, 2.607, 13.998], [0.452, 0.403, 5.912], [1.649, 0.5, 13.417], [10.4, 6.648, 6.469], [6.131, 1.59, 6.593], [0.851, 5.704, 10.603], [9.167, 5.885, 15.07], [1.228, 3.154, 5.517], [2.668, 1.126, 14.629], [7.602, 1.926, 7.152], [0.953, 1.858, 6.478], [10.075, 7.956, 10.221], [5.069, 4.354, 5.961], [8.813, 5.738, 9.853], [4.946, 8.704, 10.343], [8.01, 1.725, 12.168], [2.431, 1.623, 7.088], [10.278, 2.245, 7.532], [2.431, 0.061, 12.01], [8.088, 1.019, 10.704], [3.51, 1.493, 8.28], [5.62, 2.829, 5.641], [5.017, 1.381, 7.746], [9.792, 4.556, 14.328], [5.935, 4.718, 11.533], [8.871, 6.285, 5.982], [3.368, 2.866, 12.357], [1.326, 10.362, 10.84], [7.275, 6.494, 6.324], [5.255, 6.132, 11.818], [1.127, 5.128, 12.098], [2.263, 4.556, 7.578], [8.531, 4.134, 7.908], [6.604, 0.362, 10.517], [10.399, 9.663, 6.845], [6.222, 5.468, 5.569], [3.064, 0.186, 9.089], [9.361, 8.538, 12.68], [7.186, 9.444, 6.904], [10.248, 8.378, 16.014], [4.117, 10.294, 24.673], [2.35, 6.827, 18.97], [9.439, 8.061, 20.472], [9.353, 2.648, 22.672], [7.613, 7.854, 24.628], [7.619, 10.297, 24.676], [5.864, 3.895, 24.256], [6.098, 2.715, 20.569], [7.616, 1.237, 23.151], [6.141, 1.89, 18.717], [7.59, 1.343, 20.978], [4.115, 2.601, 24.623], [0.81, 5.532, 19.347], [4.119, 6.482, 23.15], [9.366, 0.118, 22.862], [4.607, 6.753, 14.988], [4.114, 5.045, 24.681], [2.375, 1.336, 18.968], [2.359, 2.641, 22.67], [0.619, 5.041, 24.686], [9.361, 7.895, 22.67], [5.868, 0.118, 22.858], [9.302, 6.481, 19.126], [0.596, 6.642, 21.033], [4.147, 9.447, 20.882], [2.189, 2.557, 20.455], [0.207, 3.584, 19.575], [2.613, 4.401, 19.799], [5.869, 9.146, 24.248], [5.862, 2.645, 22.668], [4.106, 5.688, 19.106], [7.614, 5.046, 24.685], [9.363, 2.343, 20.532], [4.184, 1.783, 20.829], [0.609, 2.599, 24.626], [9.363, 3.896, 24.26], [5.89, 8.238, 20.567], [5.868, 5.366, 22.866], [4.189, 5.201, 17.219], [7.616, 6.485, 23.156], [4.128, 6.838, 20.959], [7.774, 9.226, 20.597], [2.37, 9.143, 24.248], [0.62, 6.479, 23.153], [4.152, 0.285, 19.206], [0.596, 1.472, 21.091], [2.375, 7.89, 22.664], [7.609, 2.603, 24.628], [4.123, 7.852, 24.621], [9.368, 5.369, 22.873], [7.801, 10.352, 18.793], [4.116, 1.232, 23.148], [2.496, 8.244, 20.508], [0.666, 9.078, 20.163], [7.547, 6.726, 21.028], [5.88, 9.627, 18.988], [0.625, 7.85, 24.62], [7.955, 4.892, 17.53], [2.368, 5.363, 22.863], [9.367, 9.148, 24.253], [9.083, 8.907, 18.373], [0.613, 4.1, 15.156], [0.617, 10.29, 24.679], [7.385, 5.508, 19.378], [9.127, 7.044, 16.869], [0.384, 5.545, 17.394], [2.364, 0.115, 22.86], [0.615, 1.231, 23.153], [2.365, 3.895, 24.256], [7.174, 0.411, 16.891], [5.869, 7.894, 22.664], [3.967, 0.175, 14.645], [5.86, 6.885, 18.983], [8.679, 3.388, 14.71], [4.712, 8.898, 15.997], [6.827, 2.431, 13.655], [9.228, 1.352, 18.758], [7.94, 3.821, 20.358], [1.701, 1.1, 15.923], [1.823, 6.286, 13.025], [6.404, 5.43, 15.476], [2.476, 5.825, 15.656], [5.556, 4.46, 19.833], [2.414, 8.254, 15.929], [6.911, 4.441, 12.845], [0.834, 8.51, 13.81], [7.266, 7.413, 16.401], [4.555, 0.73, 17.216], [1.042, 9.87, 17.528], [3.594, 7.205, 10.934], [3.053, 9.236, 18.643], [9.74, 3.282, 17.021]]}, "structure_after_r2SCAN": {"cell_angstrom": [10.5, 10.5, 30.0], "elements": "O O O O O O Si O O O O Si O Si O O O O O O Si Si O O O Si O O Si Si O O Si O O O Si Si O O O Si O Si O Si O O O O O Si Si Si O O Si Si O Si O Si O Si O O O Si O O O Si O O O Hf O O O Hf Hf Hf O O O Hf Hf O O O O O O O O O O O Hf O O Hf O Hf O Hf O O Hf Hf O O Hf O O Hf Hf Hf O O O O O Hf Hf Hf O O O O O O Hf O O O Hf Hf O O Hf Hf O O O O O Ac Ce O O O O Ac Ac O O O Ac O O Ac Ce O Ac", "tags": "100011010110110101000100011010111101001101001011100110001101101100100010121122221211212212122221111112212112212121122112222121111212211211122212111111111111111111111", "positions_angstrom": [[10.401, 4.666, 12.496], [0.661, 9.747, 8.29], [6.392, 0.08, 6.026], [7.056, 6.276, 7.915], [9.337, 10.186, 10.376], [6.624, 4.453, 9.923], [3.548, 4.322, 8.537], [3.17, 9.025, 12.539], [1.014, 5.761, 5.667], [2.4, 8.149, 9.489], [6.797, 2.144, 15.594], [2.032, 4.522, 5.966], [4.959, 3.415, 11.844], [6.484, 9.325, 10.037], [0.21, 8.219, 6.172], [8.63, 2.088, 9.573], [8.786, 9.761, 7.015], [3.685, 5.401, 9.7], [6.623, 9.384, 8.44], [3.448, 2.837, 9.184], [7.683, 5.137, 8.846], [6.892, 1.048, 16.808], [4.848, 4.446, 7.568], [6.923, 8.059, 6.09], [3.56, 4.6, 5.314], [10.273, 6.341, 9.645], [3.549, 1.215, 11.708], [0.083, 6.417, 8.079], [1.852, 9.651, 9.391], [8.781, 2.547, 8.04], [7.607, 8.304, 10.636], [2.251, 3.61, 11.661], [9.103, 8.73, 11.098], [3.3, 2.704, 13.847], [0.452, 0.403, 5.912], [1.71, 0.541, 13.384], [10.4, 6.648, 6.469], [6.131, 1.59, 6.593], [0.928, 5.428, 10.296], [9.978, 6.025, 14.763], [1.228, 3.154, 5.517], [2.661, 1.305, 14.548], [7.602, 1.926, 7.152], [0.953, 1.858, 6.478], [10.245, 7.738, 10.481], [5.069, 4.354, 5.961], [8.795, 5.744, 9.86], [5.061, 8.825, 10.493], [8.577, 1.541, 12.124], [2.431, 1.623, 7.088], [10.278, 2.245, 7.532], [2.566, -0.032, 12.08], [8.356, 0.92, 10.631], [3.51, 1.493, 8.28], [5.62, 2.829, 5.641], [5.017, 1.381, 7.746], [10.238, 4.558, 14.098], [6.009, 4.656, 11.432], [8.871, 6.285, 5.982], [3.508, 2.766, 12.201], [1.46, 10.154, 10.923], [7.275, 6.494, 6.324], [5.436, 6.116, 11.681], [1.341, 4.938, 11.773], [2.263, 4.556, 7.578], [8.531, 4.134, 7.908], [6.828, 0.342, 10.619], [10.399, 9.663, 6.845], [6.222, 5.468, 5.569], [3.064, 0.186, 9.089], [9.282, 8.812, 12.675], [7.186, 9.444, 6.904], [10.83, 8.378, 15.859], [5.106, 9.976, 24.401], [3.297, 6.491, 18.702], [10.404, 7.706, 20.248], [10.342, 2.33, 22.399], [8.602, 7.536, 24.355], [8.608, 9.979, 24.403], [6.853, 3.577, 23.983], [7.004, 2.357, 20.247], [8.605, 0.919, 22.878], [6.737, 1.604, 18.397], [8.549, 0.993, 20.631], [5.104, 2.283, 24.35], [1.761, 5.192, 19.055], [5.108, 6.164, 22.877], [10.355, -0.2, 22.589], [5.188, 6.475, 14.586], [5.102, 4.727, 24.409], [3.444, 1.112, 18.586], [3.348, 2.323, 22.398], [1.608, 4.723, 24.413], [10.35, 7.577, 22.398], [6.857, -0.2, 22.586], [10.272, 6.143, 18.893], [1.586, 6.33, 20.774], [5.076, 9.095, 20.57], [3.206, 2.218, 20.145], [1.167, 3.269, 19.345], [3.581, 4.074, 19.539], [6.858, 8.828, 23.975], [6.851, 2.327, 22.395], [5.045, 5.371, 18.858], [8.603, 4.728, 24.413], [10.387, 2.024, 20.262], [5.141, 1.389, 20.604], [1.598, 2.281, 24.354], [10.352, 3.578, 23.988], [6.835, 7.922, 20.315], [6.857, 5.048, 22.593], [5.065, 4.941, 16.957], [8.605, 6.167, 22.883], [5.084, 6.509, 20.713], [8.742, 8.871, 20.48], [3.359, 8.825, 23.976], [1.609, 6.161, 22.88], [5.081, -0.13, 18.855], [1.624, 1.152, 20.831], [3.364, 7.572, 22.391], [8.598, 2.285, 24.356], [5.112, 7.534, 24.349], [10.356, 5.051, 22.601], [8.794, 10.077, 18.73], [5.105, 0.914, 22.876], [3.402, 7.909, 20.207], [1.588, 8.792, 19.968], [8.539, 6.364, 20.79], [6.908, 9.377, 18.859], [1.614, 7.532, 24.347], [8.824, 4.779, 17.257], [3.357, 5.045, 22.59], [10.356, 8.83, 23.981], [10.001, 8.577, 18.266], [1.041, 3.928, 14.76], [1.606, 9.972, 24.406], [8.325, 5.177, 19.151], [9.833, 6.939, 16.736], [1.354, 5.116, 17.137], [3.353, -0.203, 22.587], [1.604, 0.913, 22.88], [3.354, 3.577, 23.983], [8.379, 0.396, 16.836], [6.858, 7.576, 22.391], [3.93, 0.379, 14.762], [6.818, 6.559, 18.763], [8.995, 3.554, 14.549], [4.955, 8.806, 14.867], [7.394, 2.433, 13.503], [10.358, 0.935, 18.588], [8.881, 3.41, 19.946], [1.742, 1.413, 15.877], [2.129, 6.11, 12.594], [7.043, 5.413, 15.44], [3.138, 5.513, 15.362], [6.495, 4.141, 19.621], [2.942, 7.956, 15.532], [7.105, 4.335, 12.646], [0.831, 8.169, 13.593], [8.038, 7.342, 16.291], [5.67, -0.025, 16.808], [1.803, 9.702, 17.316], [3.731, 7.199, 10.879], [3.83, 8.938, 18.396], [10.543, 2.911, 16.748]]}, "run_times": ["melt and quench of 2 cells with the learned potential PET-MAD, 64 runs (165 atoms): 2,107 to 7,137 s each on 4 vCPUs (AMD EPYC, Intel Xeon).", "r²SCAN relaxation, 128 runs (165 atoms): 450 to 18,720 s each on 16 vCPUs (AMD EPYC, Intel Xeon).", "HSE06 single point, 4 runs (165 atoms): 809 to 3,202 s each on 16 vCPUs (AMD EPYC, Intel Xeon)."]}